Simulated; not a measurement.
{"formula": "MnAlGe", "space_group": "Cm", "property": "band gap", "method": {"name": "HSE06, without phonons or spin–orbit coupling", "program": "dft", "known_error": "In our tests HSE06 closed several narrow gaps, of up to 0.3 eV, and an optical one of 0.75 eV. A zero can also be false where the real crystal has a lower symmetry."}, "notes": ["The remaining notes are on the crystal's structure and ground state.", "The crystal's structure is within 0.1 Å of space group Imm2.", "r²SCAN can give a metal moments that are too large, or that the real one lacks, and can choose the wrong order."], "caution": "The crystal's structure or ground state is in some doubt; see the notes after the results.", "values": {"band_gap_eV": 0.0}, "measured": ["Measured on MnAlGe (P4/nmm): band gap 0 eV (metallic, no gap)."], "structure": {"cell": {"a": 8.858, "b": 3.008, "c": 3.466, "beta": 112.6}, "sites": [["Mn", "2a", 0, 0, 0], ["Al", "2a", 0.3338, 0, 0.3321], ["Ge", "2a", 0.659, 0, 0.6604]], "relaxed_in": "r²SCAN", "starting_structure": "a guess, made by putting other elements into another crystal's structure, and relaxing or resizing it with learned potentials"}, "ground_state": {"method": "r²SCAN", "program": "dft", "energy_above_hull_meV_per_atom": 146, "band_gap_eV": 0.0, "magnetic_order": "antiferromagnetic"}, "notes_on_the_results": {"notes": ["The remaining notes are on the crystal's structure and ground state.", "The crystal's relaxation began in space group I4mm with 3 atoms in the primitive cell, and didn't keep that symmetry.", "Another structure of this formula, a measured one (COD 9008318) in space group P4/nmm, lies 126 meV per atom below the crystal."]}, "run_times": {"this_property": ["HSE06 single point with band energies (6 atoms, 189 k-points, bands at 13 k-points, spin-polarised): 6.7 min on 16 vCPUs (AMD EPYC).", "HSE06 single point (6 atoms, 189 k-points, spin-polarised): 2.5 min on 16 vCPUs (AMD EPYC).", "Together these used 2.4 vCPU-hours."]}}